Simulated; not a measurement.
{"material": "amorphous SiO₂/largely crystalline HfO₂ with an oxide layer of 75% Gd and 25% Ca", "family": "dipole layers between amorphous silica and largely crystalline hafnia", "design": {"dopant": "Gd", "codopant": "Ca", "share": 25}, "added_cations_1e14_per_cm2": {"Ca": 1.81, "Gd": 5.44}, "method": "Learned potentials made this structure. NEP89 quenched the two films, and PET-MAD relaxed them, and then, with every mass set to 25 u, melted the middle of the stack at 5000 K, held it at 3200 K for 4.5 ps, cooled it to 1400 K in 9 ps and then to 100 K, and relaxed it. r²SCAN in VASP at 420 eV (PAW, Γ point, dipole correction) then relaxed it for up to 12 steps, towards 0.12 eV/Å. Atoms tagged 0 stayed where the potentials put them, and those tagged 2 moved as one body. A threshold shift is the vacuum step of a blank, which is the same stack with a layer of HfO₂, less this stack's. The learned potential is poor for open 4f shells, so it melted Y in place of Gd, and only the DFT relaxation tells the two apart. There Gd is trivalent, with its 4f electrons held in the core, so their levels are left out of the gap. Our DFT code has no PAW file of Eu, Gd or Yb with 4f in the core, so VASP calculated these cells. The undoped ones are our DFT code's.", "check_against_measurements": "This method missed its check: for six elements, differences between mean shifts were 0.32 V off, where 0.25 was allowed and predicting no change gives 0.44. That supports a large change's direction, and not its size. The other quantities are unchecked. No measured shift was compared for Ca. Measured with Gd alone, in other stacks: about −0.35 V from a cap of unknown dose, though +0.11 V without the gate's silicon overlayer (Caraveo-Frescas et al., Applied Physics Letters, 2012).", "limits": "There is no silicon channel, gate metal or fixed charge, and the layer was put at the interface by hand. The potentials have no explicit long-range electrostatics. PET-MAD's energies favour large dipoles more than r²SCAN's do, so it probably exaggerates differences between layers. The slab's free faces can set its gap. The melt's height is fixed by an assumed volume for each oxide, which the added thickness mostly repeats.", "note": "This is one small glass. Its step scatters from glass to glass by 0.6 to 1.2 V, depending on the layer, so only the mean of many is a prediction. A state's shares are of its weight inside VASP's PAW spheres, and another division would give other shares.", "zero_of_the_shifts": "The blank only adds HfO₂ to HfO₂, which should shift nothing, yet its vacuum step lies 0.26 ± 0.05 V from that of the stack with no layer, for an unknown cause. So the zero of these shifts is unsure by about that much, and those from the blank were mostly more negative than the measured ones.", "threshold_shift_of_all_cells_V": {"mean": -0.67, "standard_error": 0.079, "cells": 127, "mean_from_the_stack_with_no_layer": -0.409}, "r2SCAN": {"vacuum_step_hafnia_less_silica_eV": -1.898, "slab_gap_eV": 3.57, "highest_filled_state_shares": {"O": 0.97, "Si": 0.01, "Hf": 0.0, "Gd": 0.02, "Ca": 0.0}, "lowest_empty_state_shares": {"O": 0.14, "Si": 0.0, "Hf": 0.86, "Gd": 0.0, "Ca": 0.0}, "threshold_shift_V": 0.529, "largest_force_left_eV_per_angstrom": 0.221, "dopants": {"Ca": {"effective_coordination_number": 4.67, "oxygen_bond_angstrom": 2.253, "share_of_its_oxygens_on_Si": 0.4, "share_of_its_oxygens_on_Hf": 0.6}, "Gd": {"effective_coordination_number": 5.49, "oxygen_bond_angstrom": 2.296, "share_of_its_oxygens_on_Si": 0.29, "share_of_its_oxygens_on_Hf": 0.79}}, "Si_O_Si_bridges": 43, "oxygens_on_one_Si": 10, "O_O_bonds": 0}, "structure_from_the_learned_potentials": {"cell_angstrom": [10.5, 10.5, 29.0], "elements": "O O Si O O O O Si Si O O Si O O O Si O O Si Si Si O O Si O O O Si O O Si Si O O O O O Si Si O O O Si Si O O Si O O Si O O O O O O O O O Si O Si Si O O O O Si Si O O Si Hf O O O Hf Hf O O O Hf O Hf O Hf Hf O O Hf Hf O O O O Hf O O O O Hf Hf O Hf Hf O O O O O O O O O Hf Hf Hf Hf O O O O O Hf O O Hf O O O O Hf O O O Hf Hf O O O Hf O O O Gd Gd O Gd O O O O Gd O Gd Ca O Ca O O O O Gd", "tags": "1000101110101100011011011111001100111011010100010001010111100101000010001122121211112122222221222112121221121122111212221221111111121222112212211111111111111111111", "positions_angstrom": [[8.636, 2.366, 10.587], [0.514, 7.755, 7.929], [7.578, 5.099, 5.968], [5.448, 2.96, 7.322], [9.16, 10.403, 10.936], [6.96, 9.418, 5.75], [1.766, 5.146, 11.978], [7.246, 2.16, 11.368], [3.482, 0.003, 9.345], [1.35, 4.02, 5.383], [1.075, 8.457, 14.633], [0.034, 3.964, 6.368], [0.715, 1.612, 10.243], [3.414, 9.069, 13.366], [3.249, 5.728, 5.614], [6.077, 6.374, 8.222], [7.47, 6.648, 5.394], [9.886, 6.263, 9.781], [9.715, 1.19, 10.098], [3.808, 7.034, 6.378], [4.81, 4.012, 11.16], [6.373, 3.58, 11.414], [5.039, 7.69, 5.549], [0.565, 1.053, 13.797], [9.678, 5.535, 12.457], [7.803, 7.026, 11.542], [6.327, 1.007, 10.612], [6.544, 7.702, 10.808], [6.71, 7.757, 7.655], [0.316, 5.029, 7.559], [6.307, 10.269, 9.532], [3.709, 8.827, 11.785], [4.504, 6.445, 7.752], [2.979, 3.756, 7.455], [0.755, 2.582, 13.349], [3.284, 10.245, 10.989], [10.169, 8.053, 11.719], [4.164, 3.02, 8.279], [9.4, 6.646, 11.337], [2.031, 0.531, 14.462], [4.05, 3.232, 5.131], [1.967, 5.956, 9.446], [5.555, 2.891, 5.716], [2.416, 9.323, 14.602], [9.461, 0.794, 8.562], [3.743, 1.508, 8.687], [9.966, 0.881, 7.032], [7.145, 9.0, 10.04], [0.534, 10.145, 6.72], [2.902, 4.169, 5.863], [2.411, 9.718, 8.459], [6.11, 6.481, 9.806], [6.595, 4.036, 5.203], [3.977, 2.968, 12.083], [0.008, 2.388, 6.756], [0.446, 10.422, 12.671], [8.59, 9.44, 13.392], [4.175, 5.504, 11.309], [2.728, 7.656, 11.262], [0.559, 6.25, 8.57], [9.084, 4.483, 5.802], [9.674, 9.514, 12.176], [1.488, 8.949, 7.373], [4.483, 3.802, 9.601], [8.576, 0.774, 6.222], [6.12, 1.372, 5.54], [6.996, 5.216, 7.503], [7.029, 0.372, 6.476], [2.635, 6.065, 10.979], [2.605, 8.134, 6.487], [6.599, 0.377, 8.101], [6.583, 7.89, 6.03], [2.065, 9.113, 18.152], [8.368, 7.263, 17.989], [6.531, 5.573, 23.861], [1.612, 0.325, 22.055], [4.269, 4.371, 15.964], [2.723, 9.072, 22.337], [8.725, 0.286, 18.087], [9.388, 3.823, 21.857], [9.429, 4.26, 15.362], [9.44, 3.791, 19.704], [8.267, 2.046, 20.264], [3.972, 3.817, 19.756], [4.088, 2.075, 23.825], [2.596, 1.188, 16.405], [0.136, 0.322, 23.442], [4.142, 0.326, 21.861], [9.337, 2.075, 23.816], [2.726, 2.075, 22.346], [7.973, 5.572, 22.333], [9.336, 5.578, 23.812], [6.532, 9.068, 23.862], [5.904, 10.371, 18.751], [1.28, 2.073, 23.869], [5.387, 0.319, 23.446], [4.139, 3.822, 21.862], [3.34, 9.073, 20.044], [0.59, 9.367, 19.607], [6.858, 3.82, 22.054], [6.994, 5.822, 18.571], [5.386, 7.32, 23.439], [5.879, 4.012, 14.592], [5.386, 3.821, 23.447], [7.974, 2.072, 22.339], [8.218, 3.894, 17.983], [5.415, 5.348, 19.738], [1.609, 3.823, 22.056], [0.211, 5.228, 19.083], [8.345, 9.136, 20.07], [9.386, 7.322, 21.85], [6.859, 0.321, 22.052], [5.948, 7.622, 18.739], [7.609, 2.013, 15.977], [9.748, 0.394, 19.786], [0.134, 3.823, 23.445], [7.605, 0.228, 14.599], [2.723, 5.574, 22.339], [1.278, 5.575, 23.863], [9.39, 0.326, 21.854], [2.89, 5.599, 20.226], [4.137, 7.32, 21.855], [6.531, 2.069, 23.865], [7.345, 9.11, 18.205], [0.817, 10.49, 17.026], [2.915, 2.123, 20.291], [4.309, 0.59, 19.769], [5.297, 2.362, 19.471], [3.518, 4.265, 17.83], [3.116, 0.475, 18.2], [7.794, 9.4, 16.172], [0.134, 7.322, 23.437], [6.12, 5.072, 16.877], [1.605, 7.323, 22.045], [4.089, 9.071, 23.812], [7.973, 9.072, 22.331], [7.55, 3.969, 15.774], [1.388, 2.696, 16.468], [6.857, 7.322, 22.044], [1.28, 9.07, 23.862], [4.225, 7.134, 19.733], [9.338, 9.073, 23.807], [4.087, 5.575, 23.817], [8.233, 5.521, 20.183], [10.047, 8.979, 16.025], [9.95, 2.01, 16.816], [5.72, 0.211, 14.475], [1.734, 5.657, 17.541], [4.056, 2.415, 15.652], [0.002, 2.168, 19.043], [5.264, 8.293, 11.661], [2.577, 5.245, 15.44], [5.186, 2.095, 13.696], [9.874, 0.803, 14.901], [0.559, 4.771, 13.834], [1.849, 2.943, 11.337], [0.615, 7.7, 17.524], [7.02, 1.834, 18.33], [7.349, 1.738, 12.95], [4.842, 9.654, 9.223], [3.102, 7.304, 18.102], [3.057, 9.475, 16.091], [9.899, 7.333, 19.59]]}, "structure_after_r2SCAN": {"cell_angstrom": [10.5, 10.5, 29.0], "elements": "O O Si O O O O Si Si O O Si O O O Si O O Si Si Si O O Si O O O Si O O Si Si O O O O O Si Si O O O Si Si O O Si O O Si O O O O O O O O O Si O Si Si O O O O Si Si O O Si Hf O O O Hf Hf O O O Hf O Hf O Hf Hf O O Hf Hf O O O O Hf O O O O Hf Hf O Hf Hf O O O O O O O O O Hf Hf Hf Hf O O O O O Hf O O Hf O O O O Hf O O O Hf Hf O O O Hf O O O Gd Gd O Gd O O O O Gd O Gd Ca O Ca O O O O Gd", "tags": "1000101110101100011011011111001100111011010100010001010111100101000010001122121211112122222221222112121221121122111212221221111111121222112212211111111111111111111", "positions_angstrom": [[8.619, 2.539, 10.386], [0.514, 7.755, 7.929], [7.578, 5.099, 5.968], [5.448, 2.96, 7.322], [9.128, 10.646, 11.002], [6.96, 9.418, 5.75], [1.855, 5.34, 11.9], [7.296, 2.274, 11.255], [3.492, 0.012, 9.333], [1.35, 4.02, 5.383], [1.25, 8.78, 14.657], [0.034, 3.964, 6.368], [0.712, 1.761, 10.164], [3.561, 9.194, 13.335], [3.249, 5.728, 5.614], [6.077, 6.374, 8.222], [7.47, 6.648, 5.394], [9.955, 6.282, 9.844], [9.714, 1.329, 10.046], [3.808, 7.034, 6.378], [4.802, 4.155, 11.107], [6.344, 3.65, 11.366], [5.039, 7.69, 5.549], [0.718, 1.286, 13.616], [9.848, 5.804, 12.603], [7.861, 7.072, 11.571], [6.369, 1.072, 10.595], [6.617, 7.734, 10.802], [6.71, 7.757, 7.655], [0.316, 5.029, 7.559], [6.333, 10.3, 9.545], [3.802, 8.938, 11.75], [4.504, 6.445, 7.752], [2.979, 3.756, 7.455], [0.865, 2.781, 13.073], [3.336, 10.347, 10.979], [10.158, 8.264, 11.612], [4.164, 3.02, 8.279], [9.483, 6.775, 11.386], [2.213, 0.82, 14.269], [4.05, 3.232, 5.131], [2.018, 6.015, 9.374], [5.555, 2.891, 5.716], [2.59, 9.633, 14.534], [9.461, 0.794, 8.562], [3.743, 1.508, 8.687], [9.966, 0.881, 7.032], [7.204, 9.046, 10.041], [0.534, 10.145, 6.72], [2.902, 4.169, 5.863], [2.411, 9.718, 8.459], [6.196, 6.506, 9.802], [6.595, 4.036, 5.203], [3.94, 3.194, 12.086], [0.008, 2.388, 6.756], [0.559, 10.569, 12.585], [8.729, 9.673, 13.458], [4.245, 5.672, 11.193], [2.797, 7.812, 11.168], [0.559, 6.25, 8.57], [9.084, 4.483, 5.802], [9.729, 9.708, 12.169], [1.488, 8.949, 7.373], [4.423, 3.847, 9.583], [8.576, 0.774, 6.222], [6.12, 1.372, 5.54], [6.996, 5.216, 7.503], [7.029, 0.372, 6.476], [2.705, 6.23, 10.881], [2.605, 8.134, 6.487], [6.599, 0.377, 8.101], [6.583, 7.89, 6.03], [2.326, 9.721, 18.05], [8.654, 7.886, 17.831], [6.872, 6.223, 23.706], [1.953, 0.975, 21.9], [4.535, 4.869, 15.834], [3.064, 9.722, 22.182], [8.996, 0.83, 17.946], [9.73, 4.474, 21.702], [9.678, 4.616, 15.362], [9.707, 4.399, 19.534], [8.573, 2.668, 20.12], [4.273, 4.448, 19.604], [4.43, 2.725, 23.67], [2.817, 1.618, 16.151], [0.478, 0.972, 23.287], [4.483, 0.976, 21.706], [9.678, 2.725, 23.661], [3.067, 2.725, 22.191], [8.314, 6.223, 22.178], [9.677, 6.228, 23.657], [6.873, 9.718, 23.706], [6.152, 10.973, 18.683], [1.621, 2.723, 23.714], [5.728, 0.97, 23.291], [4.48, 4.472, 21.707], [3.618, 9.708, 19.916], [0.877, 10.021, 19.5], [7.199, 4.471, 21.899], [7.283, 6.411, 18.401], [5.727, 7.97, 23.284], [6.115, 4.492, 14.47], [5.728, 4.471, 23.292], [8.316, 2.722, 22.184], [8.433, 4.497, 17.868], [5.708, 5.96, 19.557], [1.95, 4.473, 21.901], [0.495, 5.785, 18.911], [8.624, 9.774, 19.972], [9.728, 7.972, 21.695], [7.2, 0.972, 21.897], [6.239, 8.206, 18.611], [7.782, 2.527, 15.829], [10.025, 1.007, 19.634], [0.475, 4.473, 23.29], [7.746, 0.619, 14.512], [3.064, 6.225, 22.184], [1.62, 6.226, 23.708], [9.732, 0.977, 21.699], [3.205, 6.236, 20.086], [4.478, 7.97, 21.7], [6.873, 2.719, 23.71], [7.573, 9.706, 18.141], [1.076, 11.023, 16.889], [3.2, 2.771, 20.146], [4.53, 1.223, 19.596], [5.539, 2.973, 19.273], [3.774, 4.852, 17.695], [3.367, 1.074, 18.008], [7.897, 9.937, 16.145], [0.475, 7.972, 23.282], [6.368, 5.623, 16.74], [1.947, 7.973, 21.89], [4.43, 9.721, 23.657], [8.314, 9.722, 22.176], [7.762, 4.482, 15.658], [1.594, 3.11, 15.91], [7.198, 7.972, 21.889], [1.622, 9.72, 23.706], [4.527, 7.761, 19.595], [9.679, 9.724, 23.652], [4.428, 6.226, 23.662], [8.53, 6.15, 20.024], [10.17, 9.441, 15.981], [10.171, 2.525, 16.61], [5.858, 0.616, 14.428], [2.028, 6.305, 17.37], [4.301, 2.906, 15.601], [0.251, 2.773, 18.846], [5.336, 8.342, 11.644], [2.849, 5.702, 15.289], [5.385, 2.528, 13.611], [10.036, 1.139, 14.762], [0.878, 4.895, 13.85], [1.886, 3.208, 11.053], [0.901, 8.295, 17.494], [7.288, 2.414, 18.2], [7.539, 1.967, 12.84], [4.866, 9.666, 9.242], [3.408, 7.937, 17.988], [3.277, 9.928, 15.987], [10.192, 7.923, 19.463]]}, "run_times": ["melt and quench of 2 cells with the learned potential PET-MAD, 64 runs (163 atoms): 2,271 to 5,568 s each on 4 vCPUs (AMD EPYC, Intel Xeon).", "r²SCAN relaxation in VASP, 127 runs (163 atoms): 936 to 10,244 s each on 16 vCPUs (AMD EPYC, Intel Xeon).", "HSE06 single point in VASP, 4 runs (163 atoms): 1,462 to 2,427 s each on 16 vCPUs (AMD EPYC, Intel Xeon)."]}